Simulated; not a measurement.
{"formula": "Ba4GeBr4", "space_group": "C2/m", "property": "refractive index and optical absorption", "method": {"name": "r²SCAN+rVV10 by independent particles, moved to HSE06's gap, without excitons, local fields, phonons or spin–orbit coupling", "program": "dft", "known_error": "In our tests on 54 crystals with direct gaps over 1.2 eV, it missed the refractive index measured below the gap by 3% on average, while Abbe numbers were about a quarter too high, and absorption near the edge was often only half the measured."}, "notes": ["The onsets share the error of HSE06's gap. In our tests on 150 semiconductors to which it gave 1 to 4 eV, HSE06 missed the measured gap by 0.3 eV on average, and was up to about 1 eV too narrow in ionic ones.", "Coordinates of k are in the reciprocal axes of the conventional cell."], "caution": "The crystal's structure or ground state is in some doubt; see the notes after the results.", "structure": {"cell": {"a": 16.396, "b": 4.945, "c": 8.915, "beta": 108.81}, "sites": [["Ba", "4i", 0.1666, 0, 0.2965], ["Ba", "4i", 0.417, 0, 0.1543], ["Ge", "2a", 0, 0, 0], ["Br", "4i", 0.2363, 0, 0.8221], ["Br", "4i", 0.389, 0, 0.5212]], "relaxed_in": "r²SCAN+rVV10", "starting_structure": "a calculated one from the Alexandria database"}, "values": {"refractive_index_at_long_wavelengths": 2.49, "electronic_permittivity": 6.2, "refractive_index_at_589_nm": 2.41, "refractive_index_at_589_nm_by_polarisation": {"perpendicular to the ab plane": 2.58, "along a": 2.47, "along b": 2.22}, "birefringence_at_long_wavelengths": 0.302, "birefringence_at_589_nm": 0.358, "abbe_number": null, "onset_of_direct_absorption_at_1_per_μm_eV": 1.1, "onset_above_band_gap_eV": 0.1, "onset_of_direct_absorption_at_10_per_μm_eV": 1.7, "direct_absorption_at_589_nm_per_μm": 29, "efficiency_of_an_ideal_solar_cell_0.5_μm_thick_by_direct_absorption_percent": 27.6}, "ground_state": {"method": "r²SCAN+rVV10", "program": "dft", "energy_above_hull_meV_per_atom": 11, "magnetic_order": "none"}, "notes_on_the_results": {"notes": ["Every transition is moved up by 0.31 eV, which makes the least direct gap 1.07 eV, as in HSE06. The band gap in HSE06 is 1.00 eV, and without phonons nothing is absorbed between the two.", "The transition across r²SCAN+rVV10's least direct gap, at the zone-boundary point k = (1, 0, 0), is weak: its Kane energy 2|p|²/m is 0.34 eV, as a mean over polarisations. The first transition at that point whose mean Kane energy is 1 eV or more lies 2.94 eV higher.", "Some polarisation reaches 1 per μm at 1.07 eV, and at 1.49 eV all of them do, a spread of 0.42 eV. The first polarisation lies along b and the last at 26° from a, 90° apart.", "Up to 8 eV, the mean ε₂, smoothed by 0.1 eV, has peaks of 6.0 at 2.0 eV and 4.1 at 3.3 eV.", "Light of 589 nm lies above the direct gap, so the index there is the real part of a complex one, which we haven't tested and which can change fast with the wavelength. The mean index doesn't rise from 656 nm to 486, where it is 2.92 and 2.19, so it has no Abbe number.", "Sunlight (AM1.5G) offers 48.5 mA/cm² above the band gap of 1.00 eV, of which a film 500 nm thick on a mirror, with no reflection at its front, absorbs 42.7 by direct transitions. With only the radiative loss of a perfect absorber with that gap, a film's efficiency would be 27.6%.", "The remaining notes are on the crystal's structure and ground state.", "The crystal's relaxation moved far from the starting structure.", "At its size, the gap in r²SCAN+rVV10 is typically 20 to 40% too narrow, by our tests, and can be under half the real one."]}, "run_times": {"this_property": ["HSE06 single point with band energies (9 atoms, 60 k-points, bands at 5 k-points): 35 s on 16 vCPUs (AMD EPYC).", "r²SCAN+rVV10 single point with independent-particle optics (9 atoms, 108 k-points, 119 bands, k·p interpolation between the k-points): 1.7 min on 4 vCPUs (Intel Xeon).", "r²SCAN+rVV10 single point with independent-particle optics (9 atoms, 108 k-points, 1 k-point for the optics, 37 empty bands): 55 s on 4 vCPUs (Intel Xeon).", "Together these used 20 vCPU-minutes."]}}